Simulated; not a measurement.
{"formula": "Li2PdPtH6", "space_group": "R-3", "property": "relaxed structure and formation energy", "method": {"name": "r²SCAN", "program": "dft", "known_error": "On compounds other than oxides and halides in our tests, it missed measured formation enthalpies by 0.06 eV per atom and volumes by 1.6% on average. Its competing phases and elements may have used any of our builds. Put on one zero, their energies agreed within 0.13 meV per atom in nine of ten, but about one magnetic run in fifty ended in another state."}, "notes": ["The values with spin–orbit coupling rest on a further run, with no atom moved. All the others leave it out.", "The hull is built from a list of measured and predicted phases of these elements, in the same method. Most of those were relaxed by a learned potential and then loosely by DFT, which in a few left the potential's cell as it was.", "In our tests the cohesive energies of 22 transition metals missed by 0.4 eV per atom on average, and a compound carries its elements' errors in proportion.", "The states at the Fermi level are averaged over about 0.1 eV.", "The formation energy leaves out zero-point energy, which matters with so much hydrogen.", "The formation energy is relative to bcc Li, fcc Pd (ferromagnetic in r²SCAN, unlike the real metal; the moments lower that metal by about 10 meV per Pd atom), fcc Pt and H₂ molecules.", "Our list of phases has no other structure of this formula, so none was compared."], "structure": {"cell": {"a": 4.949, "c": 12.13}, "sites": [["Li", "6c", 0, 0, 0.25], ["Pd", "3a", 0, 0, 0], ["Pt", "3b", 0, 0, 0.5], ["H", "18f", 0.0089, 0.4829, 0.2479]], "relaxed_in": "r²SCAN", "before_relaxation": {"source": "a calculated one from the Open Quantum Materials Database", "space_group": "R3", "cell": {"a": 4.907, "c": 12.156}, "sites": [["Li", "3a", 0, 0, 0], ["Li", "3a", 0, 0, 0.4975], ["Pd", "3a", 0, 0, 0.2446], ["Pt", "3a", 0, 0, 0.744], ["H", "9b", 0.0057, 0.4602, 0.4923], ["H", "9b", 0.1256, 0.7843, 0.3287]]}}, "values": {"formation_energy_eV_per_atom": -0.358, "energy_above_hull_meV_per_atom": 25, "cohesive_energy_eV_per_atom": 3.05, "band_gap_eV": 0.0, "states_at_fermi_level_per_eV_per_atom": 0.11, "unenhanced_sommerfeld_coefficient_mJ_per_K2_per_mol_of_atoms": 0.26, "density_g_per_cm3": 6.22, "volume_Å3_per_atom": 8.58, "magnetic_order": "none", "formation_energy_with_spin_orbit_eV_per_atom": -0.354, "band_gap_with_spin_orbit_eV": 0.0, "states_at_fermi_level_with_spin_orbit_per_eV_per_atom": 0.11, "dimensions_of_bonding": 3, "is_polar": false, "nearest_neighbours_Å": {"Pt–H": 1.71, "Pd–H": 1.8, "Li–H": 2.37}, "neighbours": {"Li": "12 H (3 at 2.37, 6 at 2.48 and 3 at 2.58 Å) [LiH₁₂ cuboctahedron]", "Pd": "6 H at 1.80 Å [PdH₆ octahedron]", "Pt": "6 H at 1.71 Å [PtH₆ octahedron]", "H": "1 Pt at 1.71 Å, 1 Pd at 1.80 Å and 4 Li (1 at 2.37, 2 at 2.48 and 1 at 2.58 Å)"}, "shortest_distances_of_other_pairs_Å": {"Li–Pd": 3.03, "Li–Pt": 3.03, "Li–Li": 3.5, "Pd–Pt": 3.5}, "lowest_mixture_of_other_formulas": [{"formula": "Li2PtH6", "space_group": "Fm-3m", "share_of_atoms": 0.84, "formation_energy_eV_per_atom": -0.423, "structure_is_from": "the Materials Project"}, {"formula": "Pd3H2", "space_group": "Imm2", "share_of_atoms": 0.067, "formation_energy_eV_per_atom": -0.095, "structure_is_from": "our own calculations"}, {"formula": "LiPd6Pt", "space_group": "Fm-3m", "share_of_atoms": 0.053, "formation_energy_eV_per_atom": -0.195, "structure_is_from": "OQMD"}, {"formula": "LiPd3H2", "space_group": "Cmmm", "share_of_atoms": 0.04, "formation_energy_eV_per_atom": -0.275, "structure_is_by_analogy": true}], "energy_above_that_mixture_meV_per_atom": 25}, "notes_on_the_results": {"notes": ["DFT reaches this structure both by itself and after a learned potential has taken the relaxation's first steps. No distortion of lower symmetry was looked for, except any that an order of spins or orbitals brings, so the crystal may be unstable against one.", "The crystal's relaxation began in space group R3 with 10 atoms in the primitive cell, and ended within 0.03 Å of the higher symmetry of space group R-3.", "Through its 12 H, Li shares faces with 6 Li, 4 Pd and 4 Pt, and corners with 12 Li. Through its 6 H, Pd shares faces with 8 Li, and corners with 6 Pt. Through its 6 H, Pt shares faces with 8 Li, and corners with 6 Pd.", "No moments survive from a start with parallel spins.", "Its electrons could fill whole bands, but these overlap the next by at least 1.22 eV."]}, "run_times": {"relaxation_and_ground_state": ["The learned potential PET-MAD, first guess at the structure, which DFT may not use (10 atoms): 20 s on 4 vCPUs (AMD EPYC).", "r²SCAN single point, 4 runs (10 atoms): from 6 s (7×7×7 k-mesh, light settings) to 13 s (7×7×7 k-mesh, spin-polarised, light settings) on 4 vCPUs (Intel Xeon), summing to 41 s.", "r²SCAN relaxation, 2 runs (10 atoms): 9 s (10×10×10 k-mesh, 4 steps) and 13 s (432 k-points, 7 steps) on 16 vCPUs (Intel Xeon).", "r²SCAN relaxation (10 atoms, 6×6×6 k-mesh, 5 steps): 14 s on 4 vCPUs (Intel Xeon).", "r²SCAN single point with band energies (10 atoms, 8×8×8 k-mesh, bands at 391 k-points): 6 s on 16 vCPUs (Intel Xeon).", "r²SCAN single point with density of states (10 atoms, 6×6×6 k-mesh, 12×12×12 k-mesh for the density of states): 8 s on 16 vCPUs (Intel Xeon).", "r²SCAN+SOC single point with density of states (10 atoms, 6×6×6 k-mesh, 12×12×12 k-mesh for the density of states): 27 s on 16 vCPUs (Intel Xeon).", "Together these used 22 vCPU-minutes."]}}